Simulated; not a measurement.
{"formula": "CeAuSn", "space_group": "P6_3mc", "property": "orbital make-up of the electronic states", "method": {"name": "r²SCAN, with Löwdin's projections of the states", "program": "our DFT code", "known_error": "In our tests on 61 crystals, our DFT code and VASP agreed within 0.05 eV on a centre and 1 point on a share nine times in ten, but another choice of orbitals often changes a share by 10 to 60% of itself, and typically moves a centre by 0.1 eV, or by 0.3 for an early metal's d and 0.7 for a metal's p."}, "notes": ["Our DFT code projects the states on free atoms' orbitals, made orthogonal by Löwdin's method, and our own script averages over energy, so counts and shares are approximate.", "A shell's centre is the mean energy of the middle 80% of its filled states, over all its element's atoms, and its marks are the means around their 10% and 90% points. Its count includes its share of the bonds, so a formally empty shell has one too.", "Energies are from the valence-band top, and states are counted down to −12 eV, or −17 for Ce 5d, Sn 5s and Sn 5p. A shell may have gaps between its marks, so its centre is a mean and needn't be a level. Weight in a distant band can pull a mark far out, and the centre too.", "The shares of the highest filled and the lowest empty state are means over any states that are degenerate with them. Those within 0.3 eV can differ, since a flatter band nearby can outweigh that state.", "The rest of the states lies in shells that aren't named, such as most elements' outer s, or in no orbital, as between the atoms. Most metals' empty p shells aren't projected on, so their neighbours' counts and shares take in part of that weight.", "The d shell of Ce is wide enough to take in part of the neighbours' states, so its weight in the filled states can be too high.", "The remaining notes are on the crystal's structure and ground state.", "r²SCAN leaves the 4f electron of trivalent Ce at the Fermi level, which can make an insulator a metal. A partly filled 4f shell has several states in r²SCAN, and a calculation can end in one that is up to 0.1 eV per atom above the lowest.", "The ground state's two gaps alone don't show whether spin–orbit coupling has inverted the bands.", "In our tests on intermetallic compounds and pnictides of trivalent Ce, HSE06 closed so narrow a gap in about half, and widened it in most others. So the gap in r²SCAN can be too wide as well as too narrow, and the crystal may be a metal.", "r²SCAN can choose the wrong magnetic order, or give one to a crystal that really has none."], "caution": "The crystal's structure or ground state is in some doubt; see the notes after the results.", "structure": {"cell": {"a": 4.76, "c": 7.773}, "sites": [["Ce", "2a", 0, 0, 0], ["Au", "2b", "1/3", "2/3", 0.1907], ["Sn", "2b", "1/3", "2/3", 0.7768]], "relaxed_in": "r²SCAN", "starting_structure": "a measured one from the Crystallography Open Database"}, "values": {"filled_shells": {"Ce 5d": {"electrons_per_atom": 2.2, "centre_eV": -2.79, "lower_mark_eV": -7.0, "upper_mark_eV": -0.8}, "Ce 4f": {"electrons_per_atom": 1.2, "centre_eV": -0.65, "lower_mark_eV": -1.8, "upper_mark_eV": -0.5}, "Au 5d": {"electrons_per_atom": 9.5, "centre_eV": -5.16, "lower_mark_eV": -5.7, "upper_mark_eV": -4.2}, "Sn 5s": {"electrons_per_atom": 1.4, "centre_eV": -7.75, "lower_mark_eV": -8.9, "upper_mark_eV": -3.5}, "Sn 5p": {"electrons_per_atom": 3.0, "centre_eV": -2.58, "lower_mark_eV": -5.7, "upper_mark_eV": -1.0}}, "shares_within_0.3_eV_of_the_valence_band_top_percent": {"Ce 5d": 42, "Ce 4f": 28, "Sn 5p": 18, "Au 5d": 6, "the rest": 5}, "shares_within_0.3_eV_of_the_conduction_band_bottom_percent": {"Ce 4f": 62, "Ce 5d": 23, "Sn 5p": 7, "Au 5d": 3, "Sn 5s": 1, "the rest": 5}, "shares_of_the_highest_filled_state_percent": {"Ce 4f": 68, "Sn 5p": 23, "Au 5d": 3, "Ce 5d": 2, "the rest": 4}, "shares_of_the_lowest_empty_state_percent": {"Ce 4f": 66, "Sn 5s": 9, "Sn 5p": 4, "Au 5d": 2, "Ce 5d": 2, "the rest": 17}}, "ground_state": {"method": "r²SCAN", "program": "our DFT code", "energy_above_hull_meV_per_atom": 0, "magnetic_order": "antiferromagnetic", "kind_of_order_is_decided_in_this_method": false}, "notes_on_the_results": {"notes": ["These states are calculated without spin–orbit coupling, which would split Au 5d, Ce 4f and Sn 5p, and could mix or swap the make-up of the band edges.", "The remaining notes are on the crystal's structure and ground state.", "The magnetic order is undecided, since the states that were compared may fill their orbitals differently."]}, "run_times": {"this_property": ["Our DFT code, r²SCAN single point with density of states (12 atoms, 96 k-points, 588-point k-mesh for the density of states, spin-polarised): 2.5 min on 16 vCPUs (AMD EPYC)."]}}